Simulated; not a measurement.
{"title": "H₂O breaking the Si–O back bond of (*O)₂Si(OH)₂, on α-quartz SiO₂(10-10) with 7.6 vicinal silanols per nm² (after 1 H₂O)", "sort": "cleavage of a back bond", "process": "chemical etching, by neutral molecules or atoms in a vacuum, with no ions, light or solvent", "equation": "(*O)₂Si(OH)₂ + H₂O(g) → (*O)Si(OH)₃ + *OH", "notation": "A star marks an atom that is bound to the rest of the solid, a dot a dangling bond, and (g) one molecule or atom in the gas.", "surface": "α-quartz SiO₂(10-10) with 7.6 vicinal silanols per nm². The surface had already been through (*O)₃Si(OH) + H₂O(g) → (*O)₂Si(OH)₂ + *OH. Each earlier step gave the lowest such product that a search found, whatever its barrier.", "molecules": ["H₂O, water"], "series": [{"series": "A molecule breaks one of a surface atom's bonds (the etchant: H₂O; the surface: α-quartz SiO₂(10-10) with 7.6 vicinal silanols per nm²; the site: 1; the bond: to *O (a back bond); the atom's end groups: (OH)₂; the atom's bonds to the solid: 2; the earlier steps: 1 × H₂O)", "what_changes": "the proton's relay", "here": "none"}, {"series": "A molecule breaks one of a surface atom's bonds (the etchant: H₂O; the proton's relay: none; the atom's end groups: (OH)₂; the atom's bonds to the solid: 2; the earlier steps: 1 × H₂O; the kind of bond: one to the solid)", "what_changes": "the surface and its site, and where an atom has unlike bonds the one that breaks", "here": "α-quartz SiO₂(10-10) with 7.6 vicinal silanols per nm²; site 1; (*O)₂Si(OH)₂; bond to *O (a back bond)"}, {"series": "A molecule breaks one of a surface atom's bonds (the etchant: H₂O; the proton's relay: none; the surface: α-quartz SiO₂(10-10) with 7.6 vicinal silanols per nm²; the site: 1; the atom's end groups at first: (OH); the kind of bond: one to the solid; the earlier steps' gas: H₂O)", "what_changes": "the number of earlier steps on that atom", "here": "1, (*O)₂Si(OH)₂, bond to *O (a back bond)"}], "method": {"slab": "The slab was cut from the bulk crystal, with six planes of Si. Its lowest layers are held at the bulk's places, and their cut bonds are capped with OH. Its top was annealed with the learned potential PET-MAD-S 1.6, and r²SCAN+rVV10 then chose among several forms. For this record DFT relaxed all but the 50 held atoms of the slab's 123 (Si₃₀H₂₂O₇₁), in a periodic cell of 11.12 by 11.80 Å at 85° (1.31 nm²) that is 25 Å high. The cell's sides and the held atoms' places were set beforehand, with our DFT code, another plane-wave PAW code.", "dft": "Plane-wave PAW DFT in VASP 6.6.1, with a cutoff of 500 eV, the Γ point alone, Gaussian smearing of 0.01 eV and a dipole correction. Each gas is one molecule in a box, at the same cutoff. The PAW datasets are VASP's H_GW, O_GW_new and Si, whose projectors are applied in real space on slabs. Structures were converged on r²SCAN+rVV10's own forces, to 0.03 eV/Å unless a doubt says otherwise, by our optimiser, in which a learned potential only chooses the next point. Each energy is then a single point from a fresh start, with its total moment held at a whole number. Where a closed shell on a slab had orbitals that polarise easily, or a narrow gap, a start with opposed moments was tried too, and a triplet if that won, if the gap was narrow or, in r²SCAN+rVV10, if one atom had filled and empty levels close together. A molecule with a small gap was tried at other total moments. Other methods began from r²SCAN+rVV10's moments, and on a slab kept an open shell's total. The lowest state is given, and that search can miss a lower one. The values in HSE06-D3(BJ), rev-vdW-DF2 and RPBE are such single points on r²SCAN+rVV10's structures, and not those methods' own minima or saddles. RPBE has no dispersion term, so can put a state that dispersion binds, as it does a large adsorbed molecule, far too high. Short launches in RPBE start each run, seed its spins, and print the charges of r²SCAN+rVV10's orbitals, which they then hold still. Their energies and forces, of which VASP can warn, aren't used. HSE06's exact exchange is on VASP's coarser grid (PRECFOCK = Fast), which by an estimate puts about 1% of such cases off by 0.02 to 0.05 eV, or over 10% of a small value.", "search": "Paths were searched with the potential PET-MAD (PET-MAD-S 1.6, learned from r²SCAN without spin), with D3(BJ) added. From 2 choices of reacting atoms it relaxed 179 poses with the bonds half made, tried to climb from 26 of them to saddles, and drove the bonds from 16 other starts, and found 41 paths, repeats included. 5 of the lowest paths were then tried in DFT. The record gives one that runs downhill from the gas if there is one, and otherwise the lowest, preferring those without side reactions. Each saddle has a negative curvature in DFT, and was followed down on both sides. A lower path, or another reaction altogether, may exist. Any barrier between the gas and the path's start wasn't searched for in DFT. Beside those counts, a second search from 40 new starts, with another learned potential, offered DFT two further paths. The path that is given came from it. The lowest product was also sought by a second search, from new starts.", "clusters": "A value “on a cluster” is the slab's in HSE06-D3(BJ), plus the named method's less HSE06-D3(BJ)'s on H8O5Si2, which is cut from each structure around the reacting atoms, with H on its 4 cut bonds. A gas is its own cluster. Those runs are PySCF's, all-electron and scalar-relativistic (X2C), with density fitting and no counterpoise correction. The functionals are in x2c-TZVPPall with added diffuse functions, and the VV10 and rVV10 terms are evaluated on densities that were converged without them. CCSD(T) is on restricted Hartree–Fock orbitals in x2c-TZVPPall, with a frozen core, and without the empty natural orbitals that MP2 and HSE06 hardly fill. MP2 adds those orbitals and the step to x2c-QZVPPall with diffuse functions, without extrapolating. Whatever the cluster leaves out, such as most of a molecule's binding by dispersion, stays the hybrid's. As a test of the cut, the change from r²SCAN+rVV10 to HSE06-D3(BJ) in the barrier differs by 0.00 eV between cluster and slab, or 0% of that value. In six steps of deposition, ωB97M-V's values on a cluster lay a mean 0.07 eV (6%) from its values on the whole slab in our DFT code, mostly binding more, and 0.19 eV (25%) for one adsorption.", "zero_point_terms": "They are harmonic, from the vibrations of 11 atoms at and around the reacting bonds, with all the others held. DFT's are from central differences of 0.03 Å, which soften the turning of an X–H, so that a free H₂'s or HF's reads up to about 200i cm⁻¹. "}, "known_errors": ["Where 17 saddles from the same search were set against experiments, mostly for small molecules on silicon and metals, r²SCAN+rVV10's energy from the gas was off by 0.38 eV on average (70% of their mean size), and too low in 16. Against seven measured activation energies of eliminations from silanes, halodisilanes and germanes in the gas, r²SCAN+rVV10 with zero-point terms was off by 0.18 eV on average (8%), and missed our mark on the changes between like reactions (0.28 eV off, or about 100% of their mean size). On those molecules ωB97M-V (7%) and CCSD(T) (5%) met our marks. The highest step of one atom's removal didn't predict the measured activation energies of eight whole etches of Si and SiO₂, and missed our mark. Three of those, all by halogens or their atoms, had a stage for which no path to a stable product was found, and the other five were off by 0.8 eV on average (about 80%). These checks, and any counts of repeated searches, are from calculations in our DFT code, another code. The quickest 26 of 28 steps that were searched afresh in both codes had the same sort of outcome, though in one a search found only a part of the path. Their r²SCAN+rVV10 barriers and other energies differed by a mean 0.018 eV (under 2%), and by at most 0.05 eV but for two reaction energies (0.13 and 0.28 eV), whose searches probably found different products. The other 2 weren't compared.", "In a random 44 steps with a whole barrier, a harder search from another seed moved that by a mean 0.04 eV (3%), and lowered no highest saddle by over 0.05 eV, but in two it found only a barrier 0.3 or 0.5 eV (5 or 48%) higher. Of eight with a partial or stray path, it lowered one by 1.05 eV (75% of those barriers' mean). Of 11 with no barrier, it gave a saddle in one. ", "Energies are electronic ones, extrapolated to no smearing, with no zero-point, thermal or entropy terms and no spin–orbit coupling. They hold for this slab and coverage, and the slab's size wasn't varied for this case.", "A surface that earlier steps prepared may not be in its lowest form. "], "doubts": ["Some of these results are doubtful; see the notes after them."], "reacting_bonds": {"mechanism_searched": "The reacting Si atom gains OH, and the O atom from which it parts gains H.", "site_and_mechanism": "directly", "bonds_to_form": ["Si71–O124", "O65–H125"], "bonds_to_break": ["O124–H125", "Si71–O65"]}, "outcome": "One saddle was found on the path.", "values": [{"quantity": "barrier", "definition": "The energy of the saddle less that of the adsorbed complex. The path itself starts 0.21 eV above the latter, and no barrier between those two was calculated.", "eV": {"r²SCAN+rVV10": 1.73, "CCSD(T) on a cluster": 1.94, "HSE06-D3(BJ)": 1.84, "rev-vdW-DF2": 1.7, "RPBE": 1.93, "ωB97M-V on a cluster": 1.82}, "agreement": "The slab's 3 methods with dispersion span 0.14 eV, or 8% of r²SCAN+rVV10's value.", "zero_point_term_to_add_eV": {"r²SCAN+rVV10": -0.07}}, {"quantity": "saddle's energy from the gas", "definition": "The energy of the saddle less that of the reactants apart. It's negative where the saddle lies below the gas's level.", "eV": {"r²SCAN+rVV10": 1.05, "CCSD(T) on a cluster": 1.31, "HSE06-D3(BJ)": 1.18, "rev-vdW-DF2": 1.07, "RPBE": 1.6, "ωB97M-V on a cluster": 1.18}, "agreement": "The slab's 3 methods with dispersion agree on the sign, and span 0.13 eV, or 12% of r²SCAN+rVV10's value. RPBE, without dispersion, has the same sign as r²SCAN+rVV10.", "zero_point_term_to_add_eV": {"r²SCAN+rVV10": 0.05}}, {"quantity": "reverse barrier", "definition": "The energy of the saddle less that of the path's end.", "eV": {"r²SCAN+rVV10": 1.1, "CCSD(T) on a cluster": 1.22, "HSE06-D3(BJ)": 1.15, "rev-vdW-DF2": 1.01, "RPBE": 1.23, "ωB97M-V on a cluster": 1.15}, "agreement": "The slab's 3 methods with dispersion span 0.14 eV, or 13% of r²SCAN+rVV10's value.", "zero_point_term_to_add_eV": {"r²SCAN+rVV10": -0.04}}, {"quantity": "adsorption energy", "definition": "The energy of the adsorbed complex less that of the reactants apart. It's negative where the gas binds, before it reacts. Only places near the reacting sites were searched.", "eV": {"r²SCAN+rVV10": -0.68, "CCSD(T) on a cluster": -0.63, "HSE06-D3(BJ)": -0.65, "rev-vdW-DF2": -0.63, "RPBE": -0.33, "ωB97M-V on a cluster": -0.64}, "agreement": "The slab's 3 methods with dispersion agree on the sign, and span 0.05 eV, or 7% of r²SCAN+rVV10's value. RPBE, without dispersion, has the same sign as r²SCAN+rVV10.", "zero_point_term_to_add_eV": {"r²SCAN+rVV10": 0.12}}, {"quantity": "reaction energy", "definition": "The energy of the path's end less that of the reactants apart. It's negative where the step releases energy. The product is the minimum in which this path ends, and may not be the lowest.", "eV": {"r²SCAN+rVV10": -0.05, "CCSD(T) on a cluster": 0.09, "HSE06-D3(BJ)": 0.03, "rev-vdW-DF2": 0.06, "RPBE": 0.37, "ωB97M-V on a cluster": 0.04}, "agreement": "The slab's 3 methods with dispersion disagree on the sign, and span 0.11 eV. RPBE, without dispersion, has the opposite sign to r²SCAN+rVV10. CCSD(T) on a cluster has the opposite sign to r²SCAN+rVV10. ωB97M-V on a cluster has the opposite sign to r²SCAN+rVV10.", "zero_point_term_to_add_eV": {"r²SCAN+rVV10": 0.09}}, {"quantity": "reaction energy to the lowest product found", "definition": "The same equation's energy, to the lowest product of a separate search over sites and conformers, which a learned potential proposed and DFT relaxed. No path to that product was calculated. This case's series take this value. Its route or site: directly. In it O65 is bonded to H125 and Si70; Si71 is bonded to O111, O121, O77 and O124; O124 is bonded to H126 and Si71; H125 is bonded to O65.", "eV": {"r²SCAN+rVV10": -0.37, "HSE06-D3(BJ)": -0.31, "rev-vdW-DF2": -0.31, "RPBE": 0.07}, "agreement": "The slab's 3 methods with dispersion agree on the sign, and span 0.06 eV, or 16% of r²SCAN+rVV10's value. RPBE, without dispersion, has the opposite sign to r²SCAN+rVV10."}], "rate_constants": {"about": "log₁₀ of rates in s⁻¹ over one saddle at one site, by harmonic transition-state theory. Each takes its method's energies, and r²SCAN+rVV10's quantum vibrations of the atoms that the zero-point terms cover, with those under 50 cm⁻¹ raised to that. The spread is that of the methods with dispersion. It isn't the whole error, since tunnelling, other paths, anharmonic motion and the other atoms' entropy are left out. None is given where a barrier is too low for the theory, or from a molecule that the method binds by under 3kT. They haven't been checked against measurements, and aren't rates of growth or etching.", "tables": [{"of": "From the gas over the saddle. It's for a free site and an ideal gas at 1 Torr, and holds while adsorbed molecules mostly desorb again. None is given where they would mostly fill the site.", "rates": [{"celsius": 25, "log10_per_second": {"r²SCAN+rVV10": -16.4, "CCSD(T) on a cluster": -20.8, "HSE06-D3(BJ)": -18.6, "rev-vdW-DF2": -16.8, "RPBE": -25.8, "ωB97M-V on a cluster": -18.7}, "spread_in_decades": 4.4}, {"celsius": 250, "log10_per_second": {"r²SCAN+rVV10": -8.7, "CCSD(T) on a cluster": -11.2, "HSE06-D3(BJ)": -10.0, "rev-vdW-DF2": -8.9, "RPBE": -14.0, "ωB97M-V on a cluster": -10.0}, "spread_in_decades": 2.5}, {"celsius": 600, "log10_per_second": {"r²SCAN+rVV10": -4.5, "CCSD(T) on a cluster": -6.0, "HSE06-D3(BJ)": -5.3, "rev-vdW-DF2": -4.6, "RPBE": -7.7, "ωB97M-V on a cluster": -5.3}, "spread_in_decades": 1.5}]}, {"of": "From the adsorbed complex over the saddle. The molecule can desorb instead, so this doesn't rank gases by how readily they react.", "rates": [{"celsius": 25, "log10_per_second": {"r²SCAN+rVV10": -15.9, "CCSD(T) on a cluster": -19.4, "HSE06-D3(BJ)": -17.6, "rev-vdW-DF2": -15.4, "RPBE": -19.2, "ωB97M-V on a cluster": -17.4}, "spread_in_decades": 4.0}, {"celsius": 250, "log10_per_second": {"r²SCAN+rVV10": -3.8, "CCSD(T) on a cluster": -5.9, "HSE06-D3(BJ)": -4.8, "rev-vdW-DF2": -3.6, "RPBE": -5.8, "ωB97M-V on a cluster": -4.7}, "spread_in_decades": 2.3}, {"celsius": 600, "log10_per_second": {"r²SCAN+rVV10": 2.5, "CCSD(T) on a cluster": 1.3, "HSE06-D3(BJ)": 1.9, "rev-vdW-DF2": 2.7, "RPBE": null, "ωB97M-V on a cluster": 2.0}, "spread_in_decades": 1.4}]}, {"of": "Backwards from the path's end over the saddle.", "rates": [{"celsius": 25, "log10_per_second": {"r²SCAN+rVV10": -5.9, "CCSD(T) on a cluster": -8.0, "HSE06-D3(BJ)": -6.8, "rev-vdW-DF2": -4.4, "RPBE": -8.2, "ωB97M-V on a cluster": -6.7}, "spread_in_decades": 3.6}, {"celsius": 250, "log10_per_second": {"r²SCAN+rVV10": 1.6, "CCSD(T) on a cluster": 0.5, "HSE06-D3(BJ)": 1.2, "rev-vdW-DF2": 2.5, "RPBE": 0.4, "ωB97M-V on a cluster": 1.2}, "spread_in_decades": 2.0}, {"celsius": 600, "log10_per_second": {"r²SCAN+rVV10": 5.7, "CCSD(T) on a cluster": 5.0, "HSE06-D3(BJ)": 5.4, "rev-vdW-DF2": 6.2, "RPBE": 4.9, "ωB97M-V on a cluster": 5.4}, "spread_in_decades": 1.2}]}]}, "notes": ["Where two minima follow each other on the path, the saddle between them wasn't located. They can differ in conformation or in bonding."], "states": {"about": "All of these are r²SCAN+rVV10's, unless a key names another method. An atom's number is its place in the cell, and a bonded neighbour is any atom within about 1.3 times the sum of the covalent radii, which at a saddle can be a mere contact. Energies count from the surface before the step, with any arriving gas far away. An imaginary wavenumber is from DFT's curvature along a direction that the optimiser's model gave, so its size is roughly a lower limit. Stiff vibrations are the harmonic ones above 1300 cm⁻¹, of the atoms around the reacting bonds alone. A slab's gap and edges are those of the whole thin slab at its k-points, surface states and underside included, so they aren't the material's own. Where a molecule has no bound empty level, its LUMO is a state of its box. The dipole is the whole cell's, and is positive where its positive end is on top. Bader's charges are from VASP's smooth valence density, in basins that critic2 found, and in tests lay up to 0.23 e from those of our DFT code (about 6% of Si's, and 10% of H's). ", "in_order": [{"state": "the surface before the step", "is": "a minimum", "lengths_Å": {"Si71–O65": 1.63}, "stiff_vibrations_per_cm": [3522, 3684], "bonded_neighbours_Å": {"O65": "Si70 1.61, Si71 1.63", "Si71": "O121 1.61, O77 1.63, O65 1.63, O111 1.64"}, "bader_charges_e": {"O65": -1.63, "Si71": 3.23}, "gap_eV": {"r²SCAN+rVV10": 6.34, "HSE06-D3(BJ)": 7.45}, "band_edges_from_the_vacuum_eV": {"r²SCAN+rVV10": {"highest_filled": -8.52, "lowest_empty": -2.19}, "HSE06-D3(BJ)": {"highest_filled": -9.45, "lowest_empty": -2.0}}, "dipole_e_Å": -0.34, "angles_deg": {"Si71–O65–Si70": 138}}, {"state": "the arriving gas", "is": "a molecule of H₂O", "lengths_Å": {"O124–H125": 0.96}, "stiff_vibrations_per_cm": [1629, 3778, 3882], "bonded_neighbours_Å": {"O124": "H125 0.96, H126 0.96", "H125": "O124 0.96"}, "bader_charges_e": {"O124": -1.25, "H125": 0.62}, "homo_lumo_gap_eV": {"r²SCAN+rVV10": 7.19, "HSE06-D3(BJ)": 7.95}}, {"state": "the adsorbed complex", "is": "a minimum off the path, the lowest that was found with the gas whole, which may lie at another site", "energy_eV": -0.68, "lengths_Å": {"O124–H125": 0.96, "O124–H108": 1.57, "H126–O121": 1.8}, "stiff_vibrations_per_cm": [1648, 3474, 3533, 3619, 3821], "bonded_neighbours_Å": {"H108": "O103 1.01", "O121": "H123 0.98, Si71 1.62", "O124": "H125 0.96, H126 0.98", "H125": "O124 0.96", "H126": "O124 0.98"}, "bader_charges_e": {"H108": 0.7, "O121": -1.5, "O124": -1.3, "H125": 0.65, "H126": 0.68, "sum over the atoms from the gas": 0.03}, "gap_eV": {"r²SCAN+rVV10": 6.33, "HSE06-D3(BJ)": 7.44}, "dipole_e_Å": -0.25}, {"state": "the path's start", "is": "a minimum", "energy_eV": -0.47, "lengths_Å": {"Si71–O124": 3.67, "O65–H125": 4.26, "O124–H125": 0.97, "Si71–O65": 1.64}}, {"state": "intermediate 1", "is": "a minimum", "energy_eV": 0.41, "lengths_Å": {"Si71–O124": 1.83, "O65–H125": 2.33, "O124–H125": 0.99, "Si71–O65": 1.74}}, {"state": "the saddle", "is": "a saddle", "energy_eV": 1.05, "lengths_Å": {"Si71–O124": 1.7, "O65–H125": 1.6, "O124–H125": 1.01, "Si71–O65": 2.33}, "angles_deg": {"H125–O124–Si71": 100, "O65–Si71–O124": 70, "O124–H125–O65": 128, "Si71–O65–H125": 62}, "imaginary_wavenumber_per_cm": 277, "stiff_vibrations_per_cm": [1392, 2744, 2979, 3700, 3819], "bonded_neighbours_Å": {"O65": "Si70 1.59", "Si71": "O77 1.62, O111 1.62, O121 1.65, O124 1.70", "O124": "H125 1.01, H126 1.02, Si71 1.70", "H125": "O124 1.01"}, "bader_charges_e": {"O65": -1.55, "Si71": 3.23, "O124": -1.48, "H125": 0.7, "sum over the atoms from the gas": -0.05}, "gap_eV": {"r²SCAN+rVV10": 6.02, "HSE06-D3(BJ)": 7.08}, "dipole_e_Å": 0.04}, {"state": "the path's end", "is": "a minimum", "energy_eV": -0.05, "lengths_Å": {"Si71–O124": 1.61, "O65–H125": 0.98, "O124–H125": 1.78, "Si71–O65": 3.25}, "stiff_vibrations_per_cm": [3456, 3521, 3745, 3847], "bonded_neighbours_Å": {"O65": "H125 0.98, Si70 1.62", "Si71": "O124 1.61, O77 1.62, O111 1.63, O121 1.63", "O124": "H126 0.98, Si71 1.61", "H125": "O65 0.98"}, "bader_charges_e": {"O65": -1.48, "Si71": 3.23, "O124": -1.5, "H125": 0.67, "sum over the atoms from the gas": -0.12}, "gap_eV": {"r²SCAN+rVV10": 6.31, "HSE06-D3(BJ)": 7.41}, "dipole_e_Å": 0.21}]}, "structures": {"about": "Positions in Å of the reacting groups and the atoms that hold them, with the vacuum along +z. The minima and saddles are r²SCAN+rVV10's. The slab is periodic in its plane, so two bonded atoms may be printed a cell apart.", "the path's start": "O65 2.64 9.23 13.42; Si70 1.05 9.57 13.45; Si71 3.68 9.14 14.68; O77 5.11 8.68 14.05; O111 3.23 7.99 15.75; O121 3.79 10.53 15.49; O124 0.87 10.35 16.71; H125 0.54 11.24 16.53; H126 1.84 10.43 16.69", "the saddle": "O65 2.54 9.19 13.63; Si70 0.98 9.49 13.55; Si71 4.19 9.42 15.25; O77 5.10 8.77 14.07; O111 3.38 8.33 16.13; O121 5.31 10.09 16.27; O124 3.41 10.91 14.99; H125 2.80 10.65 14.22; H126 3.54 11.92 15.03", "the path's end": "O65 2.51 9.20 13.25; Si70 0.95 9.54 13.48; Si71 4.70 9.32 15.64; O77 5.16 8.63 14.25; O111 3.96 8.12 16.47; O121 5.99 9.94 16.42; O124 3.62 10.49 15.40; H125 3.02 9.65 13.95; H126 3.75 11.40 15.07"}, "notes_on_the_results": {"doubts": ["Intermediate 1 lies 0.87 eV above the path's start. No path up to it was converged, so a higher saddle may lie there."]}, "run_times": ["search for the lowest product with the learned potential PET-MAD and D3(BJ), 2 runs (123 to 126 atoms): 444 to 775 s each on 16 vCPUs (AMD EPYC, Intel Xeon).", "relaxations with the learned potential PET-MAD and D3(BJ) (123 atoms): 794 s on 8 vCPUs (AMD EPYC).", "search for the step's paths with the learned potential PET-MAD and D3(BJ) (126 atoms): 5,296 s on 16 vCPUs (AMD EPYC).", "starts for a second search with the learned potential PET-MAD and D3(BJ) (126 atoms): 637 s on 8 vCPUs (AMD EPYC).", "searches for saddles and their ends with a learned potential, and not DFT (126 atoms): 62 s on one shared H100.", "single points on a second search's paths with the learned potential PET-MAD and D3(BJ) (126 atoms): 82 s on 4 vCPUs (Intel Xeon).", "first guesses at the step's saddles with the learned potential PET-MAD and D3(BJ) (126 atoms): 547 s on 16 vCPUs (AMD EPYC).", "relaxations with a learned potential, and not DFT (126 atoms): 84 s on one shared H100.", "checks of the proposed structures with the learned potential PET-MAD and D3(BJ) (126 atoms): 29 s on 8 vCPUs (Intel Xeon).", "single points of a molecule or a capped cluster in HSE06-D3(BJ), ωB97M-V, r²SCAN+rVV10, in a triple-zeta basis, in PySCF, 5 runs (3 to 15 atoms): 12 to 100 s each on 8 vCPUs (AMD EPYC, Intel Xeon).", "CCSD(T) of a molecule or a capped cluster in a triple-zeta basis, with MP2 in a quadruple-zeta one, in PySCF, 2 runs (3 to 12 atoms): 6 to 116 s each on 8 vCPUs (AMD EPYC, Intel Xeon).", "CCSD(T) of a molecule or a capped cluster in a triple-zeta basis, with MP2 in a quadruple-zeta one, in PySCF, 3 runs (15 atoms): 200 to 243 s each on 16 vCPUs (AMD EPYC, Intel Xeon)."]}